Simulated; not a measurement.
{"formula": "InAl3P4", "space_group": "P-43m", "property": "a dopant's or impurity's charge states, levels and formation energy", "of": {"defect": "Sb on P's site"}, "series": ["Guests on P's site in InAl3P4 (P-43m)", "Sb on P's site in different crystals"], "results": {"r²SCAN": {"method": {"name": "r²SCAN supercell at one k-point, searched from several starting structures in PBEsol, corrected for its size, and set against HSE06's band edges, with the energies of the states that are stable or nearly so from a larger supercell of 96 atoms", "program": "VASP 6.6.1 for the supercells and the alignment of the band edges, and our DFT code for the host's permittivities, gap in HSE06 and competing phases, with our own scripts for the search, the relaxations and the size correction", "known_error": "As it's run here, against 16 measured levels of s and p elements on a site (12 in Si or Ge), this method was 0.09 eV off on average, or 7% of the gap (34% at worst), where guessing mid-gap is 31% off. That passed our mark. It gave no value for 2 more. The tests of the method as it's run here weren't blind: the calculation, and our rules for which values count, were refined after results on those cases had been seen, though nothing was fitted to them. Formation energies were checked only for 8 interstitial 3d metals in Si, and were 0.43 eV (16%) from measured ones on average, and mostly too low.", "formation_energies": "They are VASP's, all lowered by 0.01 eV, which is our DFT code's difference from it on single points at a charge of 0, each with its own elements. That is because VASP's PAW files here are lighter."}, "values": {"host_band_gap_in_HSE06_eV": 2.4, "stable_charges": [1, 0], "transition_levels": [{"charges": "+1/0", "above_valence_band_eV": 0.19, "below_conduction_band_eV": 2.21}], "formation_energy_with_fermi_level_at_valence_band_top_eV": {"+1": 0.81, "0": 1.01}, "formation_energy_with_fermi_level_in_mid_gap_eV": 1.01, "growth_for_these_energies": {"favours_the_defect": "most", "chemical_potentials_from_elements_at_0_K_eV": {"Sb": 0.0, "P": -0.26}, "in_equilibrium_with": ["the phases into which the crystal would decompose, in its place", "solid InSb from the Materials Project", "solid InP from the Materials Project"]}, "unpaired_electrons": {"+1": 1, "0": 0}}, "bader_charges": {"method": "Bader's partition of r²SCAN's density in our DFT code, on VASP's structures and spins, in units of e. They are usually much smaller than formal charges.", "by_the_cell's_charge": {"+1": {"guest": -1.33, "atom_that_it_replaces": -1.89, "nearest_neighbours": [{"element": "In", "count": 1, "mean_charge": 0.84, "in_the_perfect_crystal": 0.95}, {"element": "Al", "count": 3, "mean_charge": 2.16, "in_the_perfect_crystal": 2.2}]}, "0": {"guest": -1.58, "atom_that_it_replaces": -1.89, "nearest_neighbours": [{"element": "In", "count": 1, "mean_charge": 0.82, "in_the_perfect_crystal": 0.95}, {"element": "Al", "count": 3, "mean_charge": 2.15, "in_the_perfect_crystal": 2.2}]}}}, "second_code": {"method": "Our DFT code repeated the stable states in r²SCAN as single points on VASP's structures and spins, with its own PAW files and its own energies of the elements. It then searched each for a lower electronic state, with the spin free and the atoms held. The structures, the band edges, any change in a larger supercell and any hydrogen-like estimate are taken from the first calculation, so those aren't checked.", "levels_above_valence_band": {"(+1/0)": {"VASP_eV": 0.19, "dft_eV": 0.19, "difference_as_percent_of_the_gap": -0.1}}, "formation_energy_from_the_elements_in_mid_gap": {"VASP_eV": 1.27, "dft_eV": 1.26, "difference_as_percent": -0.9}, "search_by_charge": {"+1": "It found no state more than 0.05 eV lower.", "0": "It found no state more than 0.05 eV lower."}}, "g0w0": {"method": "Our DFT code ran G₀W₀ from r²SCAN, without spin–orbit coupling, on the host's own cell, with a k-mesh of 3×3×3, and on the defect's closed shells, with the supercell's 48 sites and one k-point. A closed shell's quasiparticle gives the level with the atoms held, and our own code corrects that for the cell's size, taking its charge as a point. VASP's energy of the relaxation that follows is added where an electron leaves, and subtracted where one arrives. A level that takes several electrons at once is the mean of its steps. These levels weren't converged in the cell's size or checked against measurements, and a d or f level can depend strongly on the functional from which G₀W₀ starts.", "host's_gap_eV": 2.68, "levels": {"(+1/0)": {"r²SCAN's_level_as_percent_of_HSE06's_gap": 8, "G₀W₀'s_level_above_its_valence_band_eV": 0.09, "as_percent_of_its_gap": 4, "steps": [{"from_charge": 0, "to_charge": 1, "G₀W₀'s_level_with_the_atoms_held_eV": -0.14, "r²SCAN's_relaxation_energy_eV": 0.16, "change_in_a_larger_supercell_eV": 0.07}]}}}}, "HSE06": {"method": {"name": "HSE06 supercell at one k-point, with the atoms relaxed from where r²SCAN left them after a search in PBEsol, and corrected for its size, with r²SCAN's changes of energy in a larger supercell of 96 atoms", "program": "Our DFT code, after the semilocal runs in VASP 6.6.1, with our own scripts for the search, the relaxations and the size correction", "known_error": "As it's run here, against 18 measured levels of s and p elements on a site (13 in Si or Ge), this method was 0.08 eV off on average, or 9% of the gap (36% at worst), and mostly too high, where guessing mid-gap is 32% off. That passed our mark. The tests of the method as it's run here weren't blind: the calculation, and our rules for which values count, were refined after results on those cases had been seen, though nothing was fitted to them."}, "values": {"host_band_gap_eV": 2.4, "stable_charges": [1, 0], "transition_levels": [{"charges": "+1/0", "above_valence_band_eV": 0.06, "below_conduction_band_eV": 2.34}]}}, "DD-RSH-CAM": {"method": {"name": "DD-RSH-CAM supercell at one k-point, with the atoms relaxed from where r²SCAN left them after a search in PBEsol, and corrected for its size, with r²SCAN's changes of energy in a larger supercell of 96 atoms", "program": "Our DFT code, after the semilocal runs in VASP 6.6.1, with our own scripts for the search, the relaxations and the size correction", "known_error": "As it's run here, against 16 measured levels of s and p elements on a site (13 in Si or Ge), this method was 0.10 eV off on average, or 10% of the gap (42% at worst), and mostly too high, where guessing mid-gap is 31% off. That passed our mark. It gave no value for 2 more. The tests of the method as it's run here weren't blind: the calculation, and our rules for which values count, were refined after results on those cases had been seen, though nothing was fitted to them."}, "values": {"host_band_gap_eV": 2.55, "stable_charges": [1, 0], "transition_levels": [{"charges": "+1/0", "above_valence_band_eV": 0.17, "below_conduction_band_eV": 2.37}], "capture_of_a_carrier": {"charge_before": 1, "captures": "electron", "zero_phonon_line_eV": 2.37, "relaxation_energy_eV": 0.29, "mean_phonon_energy_meV": 30, "huang_rhys_factor": 9.7, "classical_barrier_to_nonradiative_capture_eV": 3.71, "emission_peak_if_radiative_eV": 2.08, "emission_width_at_300_K_eV": 0.3}}}}, "formation_energy_from_the_elements_in_mid_gap": {"about": "The guest comes from its element at 0 K, and any atom that it replaces returns to its own, so no compound limits their chemical potentials. The Fermi level is in the middle of HSE06's gap, and each method has its own lowest charge there. The elements have r²SCAN's structures and magnetic orders in each method, but for weak moments and moves worth under 0.05 eV, and any change that r²SCAN found in a larger supercell is added in each. Unless it's noted otherwise, the r²SCAN and rev-vdW-DF2 values are VASP's, shifted by our DFT code's difference from it on single points in r²SCAN. The HSE06 value comes from the same code and supercells as its levels, with no dispersion forces. The rev-vdW-DF2 value comes from single points in VASP on r²SCAN's structures and spins, at each charge within 0.5 eV of the lowest in r²SCAN. HSE06's and rev-vdW-DF2's formation energies haven't been checked against measurements.", "r²SCAN": {"program": "VASP, shifted towards our DFT code", "charge": 0, "energy_eV": 1.26}, "HSE06": {"program": "our DFT code", "charge": 0, "energy_eV": 1.19, "by_charge_with_fermi_level_at_valence_band_top_eV": {"+1": 1.13, "0": 1.19}}, "rev-vdW-DF2": {"program": "VASP, shifted towards our DFT code", "charge": 0, "energy_eV": 1.31}, "agreement": {"on_the_sign": "they agree", "spread_eV": 0.12, "spread_as_percent_of_the_mean_size": 10}}, "explaining_quantities": {"about": "These are for the first supercell, and the charges that came out stable, except those whose energy is only an estimate. Each functional relaxes from the last one's structure, and stops once it's predicted to gain under 8 meV more (16 in r²SCAN, after its first step), so distances may be a few hundredths of an Å off its own minimum, or still the last one's. One k-point can split bonds that should be equal, by as much as 6% for a soft centre in a narrow gap, and so a splitting of that size doesn't show a real distortion. A guest's move off its site may be false too. Orbitals are Kohn–Sham ones at the supercell's one k-point, which misses the band edges, and count from that functional's own valence-band top with no correction for the cell's charge, so they aren't transition levels. The nearest atoms needn't all be bonded.", "host_band_edges_on_r²SCAN's_structure_with_the_mean_potentials_aligned": {"r²SCAN": {"valence_band_top_eV": 0.0, "conduction_band_bottom_eV": 2.06}, "HSE06": {"valence_band_top_eV": -0.28, "conduction_band_bottom_eV": 2.12}}, "host_static_permittivity_in_r²SCAN_principal_values": [10.2, 10.2, 10.2], "r²SCAN": {"moments_and_shares": "within VASP's atomic spheres", "nearest_atoms_of_the_replaced_atom_Å": {"Al": [2.38, 2.38, 2.38], "In": [2.52]}, "by_charge": {"+1": {"no_atom_moved_in_this_functional": true, "nearest_atoms_Å": {"Al": [2.62, 2.62, 2.63], "In": [2.82]}, "guest_off_its_site_Å": 0.04, "largest_move_of_a_host_atom_Å": 0.26, "the_cell's_moment_μB": 1, "moment_on_the_guest_μB": 0.18, "highest_filled_orbital": {"eV": -0.34, "percent_on_the_guest": 16}, "lowest_empty_orbital": {"eV": 0.05, "percent_on_the_guest": 30}}, "0": {"no_atom_moved_in_this_functional": true, "nearest_atoms_Å": {"Al": [2.6, 2.6, 2.6], "In": [2.69]}, "guest_off_its_site_Å": 0.01, "largest_move_of_a_host_atom_Å": 0.21, "the_cell's_moment_μB": 0, "highest_filled_orbital": {"eV": -0.13, "percent_on_the_guest": 26}, "lowest_empty_orbital": {"eV": 2.41, "percent_on_the_guest": 2}}}}, "HSE06": {"moments_and_shares": "Hirshfeld's and Voronoi's, in our DFT code", "nearest_atoms_of_the_replaced_atom_Å": {"Al": [2.38, 2.38, 2.38], "In": [2.52]}, "by_charge": {"+1": {"nearest_atoms_Å": {"Al": [2.61, 2.62, 2.62], "In": [2.91]}, "guest_off_its_site_Å": 0.1, "largest_move_of_a_host_atom_Å": 0.3, "the_cell's_moment_μB": 1, "moment_on_the_guest_μB": 0.37, "highest_filled_orbital": {"eV": -0.32, "percent_on_the_guest": 20}, "lowest_empty_orbital": {"eV": 0.49, "percent_on_the_guest": 32}}, "0": {"nearest_atoms_Å": {"Al": [2.58, 2.58, 2.58], "In": [2.71]}, "guest_off_its_site_Å": 0.01, "largest_move_of_a_host_atom_Å": 0.2, "the_cell's_moment_μB": 0, "highest_filled_orbital": {"eV": -0.14, "percent_on_the_guest": 24}, "lowest_empty_orbital": {"eV": 2.78, "percent_on_the_guest": 1}}}}, "DD-RSH-CAM": {"moments_and_shares": "Hirshfeld's and Voronoi's, in our DFT code", "nearest_atoms_of_the_replaced_atom_Å": {"Al": [2.38, 2.38, 2.38], "In": [2.52]}, "by_charge": {"+1": {"nearest_atoms_Å": {"Al": [2.62, 2.62, 2.62], "In": [2.91]}, "guest_off_its_site_Å": 0.09, "largest_move_of_a_host_atom_Å": 0.3, "the_cell's_moment_μB": 1, "moment_on_the_guest_μB": 0.36, "highest_filled_orbital": {"eV": -0.32, "percent_on_the_guest": 20}, "lowest_empty_orbital": {"eV": 0.68, "percent_on_the_guest": 32}}, "0": {"no_atom_moved_in_this_functional": true, "nearest_atoms_Å": {"Al": [2.6, 2.6, 2.6], "In": [2.69]}, "guest_off_its_site_Å": 0.01, "largest_move_of_a_host_atom_Å": 0.21, "the_cell's_moment_μB": 0, "highest_filled_orbital": {"eV": -0.14, "percent_on_the_guest": 24}, "lowest_empty_orbital": {"eV": 2.94, "percent_on_the_guest": 1}}}}}, "structure": {"host": {"relaxed_in": "r²SCAN", "relaxed_by": "our DFT code", "cell": {"a": 5.579}, "sites": [["In", "1a", 0, 0, 0], ["Al", "3c", 0, 0.5, 0.5], ["P", "4e", 0.261, 0.261, 0.261]], "starting_structure": "an ordered model of a disordered alloy, made by putting other elements into a structure from the Materials Project or the Crystallography Open Database and relaxing it with the learned potential PET-OMat"}, "defect_in_r²SCAN": {"supercell_vectors_Å": [[-5.579, -5.579, 5.579], [-5.579, 5.579, 5.579], [-5.579, 0.0, -11.159]], "the_16_nearest_atoms_from_the_guest_by_charge_Å": {"+1": [["Al", 1.43, 1.45, -1.65], ["Al", -1.67, 1.44, 1.42], ["Al", 1.43, -1.68, 1.43], ["In", -1.63, -1.63, -1.62], ["P", 2.64, -0.02, 2.64], ["P", -0.04, 2.66, 2.65], ["P", 2.67, 2.67, -0.04], ["P", 2.68, -0.03, -2.98], ["P", -2.99, -0.03, 2.68], ["P", -0.05, 2.7, -2.99], ["P", 2.71, -3.0, -0.04], ["P", -3.0, 2.71, -0.04], ["P", -0.03, -3.0, 2.71], ["P", 0.01, -2.95, -2.96], ["P", -2.96, 0.01, -2.96], ["P", -2.97, -2.96, 0.01]], "0": [["Al", -1.58, 1.47, 1.45], ["Al", 1.46, -1.58, 1.46], ["Al", 1.45, 1.46, -1.58], ["In", -1.55, -1.55, -1.56], ["P", 2.71, 0.0, 2.71], ["P", 0.0, 2.72, 2.71], ["P", 2.71, 2.71, -0.01], ["P", -2.95, 0.01, 2.7], ["P", 2.71, 0.0, -2.94], ["P", 2.72, -2.95, 0.0], ["P", -2.95, 2.72, 0.0], ["P", 0.0, -2.96, 2.72], ["P", 0.0, 2.73, -2.96], ["P", -2.94, -2.94, 0.01], ["P", 0.01, -2.94, -2.94], ["P", -2.94, 0.02, -2.95]]}}}, "notes": {"on all the methods": ["Charges from +2 to −2 were calculated, in a supercell of 48 atoms whose images lie 9.7 Å apart. There, at one mean-value k-point, away from Γ, VASP relaxed 44 defect structures with PBEsol, and then, with r²SCAN, the best at each charge that the defect held. A relaxation stops, often at its first step in the second functional, once it is predicted to gain under 4 meV more in the first or 8 meV in the second (16 after its first step), and that gain is counted. One that runs out of steps may have up to 50 meV left. The size correction (after Kumagai and Oba) uses a static permittivity of 10.2. Of the structures in PBEsol, 20 began from random distortions, at charges of +2, +1 and 0. Where PBEsol left other forms near the best there, the lowest few were relaxed in r²SCAN too. Last, three in PBEsol began from the best structure of a nearby charge. That stage found no clearly lower state that is counted.", "An electron that might trap itself beside it wasn't sought.", "Only the nearest neighbours are listed, so longer bonds may be left out.", "Every value leaves out spin–orbit coupling, which in r²SCAN narrows the host's gap by 0.04 eV (2%).", "The host was relaxed with its symmetry kept. On a coarser k-mesh that both codes took, VASP's gap with the supercell's PAW files differs from our DFT code's in HSE06 by +0.001 eV (+0.1%), and in DD-RSH-CAM by +0.004 eV (+0.1%).", "DD-RSH-CAM's share of exact exchange comes from the electronic permittivity in r²SCAN, and wasn't made self-consistent. Fitted to the screening in the random-phase approximation on r²SCAN's bands, its inverse range is 1.23 Å⁻¹.", "The search can still miss a lower structure. In 91 settled defects of a random sample, twelve further random starting structures at each charge that they held lowered the least energy at some Fermi level by over 0.1 eV in 11, in r²SCAN's first supercell. The median of those falls was 0.4 eV (17% of the gap), and the largest 1.9 eV. Counting unstable charges too, 27 of 424 states fell by over 0.1 eV. This record's values include no such further random structures.", "To scale any error here, 0.1 eV is 4.2% of this crystal's gap in HSE06. The tests and other runs of ours that the methods' notes cite mostly used earlier builds of the programs."], "on r²SCAN": ["Aligned by the mean electrostatic potential, HSE06's valence-band top lies 0.28 eV below r²SCAN's, and its conduction-band bottom 0.06 eV above r²SCAN's, whose gap is 2.06 eV with the supercell's settings. Unless it is said below, a deep level stays put while those edges move, so its depth changes by that edge's shift.", "With r²SCAN, VASP also relaxed the states that are stable or nearly so in a larger supercell, of 96 atoms whose images lie 13.7 Å apart, and corrected them likewise. That changed their energies by −0.08 eV at +1, −0.02 eV at +1 with the hole trapped and 0.00 eV at 0. The results include those changes, while the structures and the relaxation that follows a capture are the first cell's. Any other charge takes the change of the nearest one that was repeated without a trapped carrier. Counting from the valence-band top, the first cell alone gave (+1/0) at 0.12 eV.", "At a charge of 0, it has 3 Al at 2.60 Å and 1 In at 2.69 Å, where P had 3 Al at 2.38 Å and 1 In at 2.52 Å. At a charge of +1, with one unpaired electron and 34% of the atoms' spin on one Sb, it has 3 Al at 2.62 Å and 1 In at 2.82 Å, where P had 3 Al at 2.38 Å and 1 In at 2.52 Å.", "These energies put the crystal 12 meV per atom above its competing phases of other formulas, which is within the functional's error, so it is taken as level with them, which narrows the chemical potentials' range or fixes them.", "Of that relaxation, 0.05 eV is the correction for the cell's size, mostly for the ions' polarisation beyond it. The motion and its forces are only those within the cell. By the forces that set off that motion, the phonons' mean energy is 33 meV, and so the Huang–Rhys factor is 5.5. That makes the band 0.18 eV wide at half its height in the cold, and 0.24 eV at 300 K. The two states' parabolas cross 5.8 eV up, which is the classical barrier to capture without light. Any error in HSE06's gap passes into these energies. Stiff modes rule the phonons' mean energy, so the Huang–Rhys factor is a lower bound. In our tests of an earlier version of this method in GaN, emission peaks were 0.15 to 0.9 eV too low, or 4 to 26% of its gap.", "At a charge of +2, where it isn't stable, the last carriers may be the band's own, which only so small a cell holds near the defect. The level (+1/0) lies inside r²SCAN's own valence band, and would leave the gap if it moved with that edge to HSE06's. HSE06 often makes so wide a gap too narrow, by a few tenths of an eV or, in the widest, by over 2 eV, so levels may lie further from one edge or both than is given, and one just inside the true gap may be missed. The edges' error also passes into the formation energies of charged states, and of those with a shallow or localised carrier.", "The chemical potentials rest on energies at 0 K in r²SCAN, by our DFT code, of the elements, the host and any competing phases, each relaxed within its symmetry and searched for lower magnetic states in small cells. Those phases were picked from lists of known and predicted crystals by earlier calculations and learned potentials' estimates, so one may have been missed. Unmeasured cells that seem to be only the host with a little of the guest weren't counted.", "The formation energy depends only on the difference between the two chemical potentials, and other pairs may give the same."], "on HSE06": ["Our DFT code then relaxed the perfect cell and five of the defect's structures in HSE06, on the same lattice. The perfect cell's atoms moved by up to 0.01 Å, which gained 0.00 eV, and the defect's structures were given the same moves beforehand. The valence-band top and the gap of 2.40 eV are HSE06's by our DFT code for the crystal's own cell, whose atoms were relaxed likewise, but on a k-mesh and with its symmetry kept. That hardly changed the gap.", "At each structure's end our DFT code searched for a lower electronic state, with the net spin free. The atoms were held in that search, so it can miss a state that is lower only once they have moved. For the states that count it found none more than 0.03 eV lower.", "With r²SCAN, VASP also relaxed the states that are stable or nearly so in a larger supercell, of 96 atoms whose images lie 13.7 Å apart, and corrected them likewise. That changed their energies by −0.08 eV at +1 and 0.00 eV at 0. HSE06 wasn't run in that cell, and its energies at those charges are given the same changes. Any other charge takes the change of the nearest one that was repeated without a trapped carrier. Where its own hole is spread and not trapped, that state takes the change of the one without it.", "As the Fermi level rises through the gap, the defect's charge goes from +1 to 0. (+1/0) lies 0.06 eV above the valence-band top and 2.34 eV below the conduction-band bottom. No negative state was found to be stable in the gap.", "Counting from the valence-band top, the study from r²SCAN's energies, in the same gap, has (+1/0) at 0.19 eV.", "At a charge of 0, it has 3 Al at 2.58 Å and 1 In at 2.71 Å, where P had 3 Al at 2.38 Å and 1 In at 2.52 Å. At a charge of +1, with one unpaired electron and 37% of the atoms' spin on one Sb, it has 3 Al at 2.62 Å and 1 In at 2.91 Å, where P had 3 Al at 2.38 Å and 1 In at 2.52 Å.", "The defect's own relaxation in HSE06 gained 0.02 eV at +2, 0.01 eV at +1 and 0.00 eV at 0.", "The level (+1/0) lies so near the valence-band top that the charge +1 may not be stable. HSE06 often makes so wide a gap too narrow, by a few tenths of an eV or, in the widest, by over 2 eV, so levels may lie further from one edge or both than is given, and one just inside the true gap may be missed."], "on DD-RSH-CAM": ["Our DFT code then relaxed the perfect cell and five of the defect's structures in DD-RSH-CAM, on the same lattice. The perfect cell's atoms hardly moved. The valence-band top and the gap of 2.55 eV are DD-RSH-CAM's by our DFT code for the crystal's own cell, whose atoms were relaxed likewise, but on a k-mesh and with its symmetry kept. That hardly changed the gap. DD-RSH-CAM's share of exact exchange falls from 100% at short range to 13% at long range, which is the inverse of the crystal's electronic permittivity, and is half way between at 0.4 Å.", "At each structure's end our DFT code searched for a lower electronic state, with the net spin free. The atoms were held in that search, so it can miss a state that is lower only once they have moved. For the states that count it found none more than 0.03 eV lower.", "With r²SCAN, VASP also relaxed the states that are stable or nearly so in a larger supercell, of 96 atoms whose images lie 13.7 Å apart, and corrected them likewise. That changed their energies by −0.08 eV at +1 and 0.00 eV at 0. DD-RSH-CAM wasn't run in that cell, and its energies at those charges are given the same changes. Any other charge takes the change of the nearest one that was repeated without a trapped carrier. Where its own hole is spread and not trapped, that state takes the change of the one without it.", "As the Fermi level rises through the gap, the defect's charge goes from +1 to 0. (+1/0) lies 0.17 eV above the valence-band top and 2.37 eV below the conduction-band bottom. No negative state was found to be stable in the gap.", "Counting from the valence-band top, the study from r²SCAN's energies, in HSE06's gap of 2.4 eV, has (+1/0) at 0.19 eV.", "At a charge of 0, it has 3 Al at 2.60 Å and 1 In at 2.69 Å, where P had 3 Al at 2.38 Å and 1 In at 2.52 Å. At a charge of +1, with one unpaired electron and 36% of the atoms' spin on one Sb, it has 3 Al at 2.62 Å and 1 In at 2.91 Å, where P had 3 Al at 2.38 Å and 1 In at 2.52 Å.", "The defect's own relaxation in DD-RSH-CAM gained 0.01 eV at +2, 0.01 eV at +1 and 0.00 eV at 0.", "At a charge of +1 the defect can capture an electron from the conduction-band bottom, which frees 2.37 eV. The atoms then move, by 2.0 amu^½ Å in mass-weighted distance, and give 0.29 eV to phonons, so the emission peaks at 2.08 eV. Of that relaxation, 0.05 eV is the correction for the cell's size, mostly for the ions' polarisation beyond it. The motion and its forces are only those within the cell. By the forces that set off that motion, the phonons' mean energy is 30 meV, and so the Huang–Rhys factor is 9.7. That makes the band 0.22 eV wide at half its height in the cold, and 0.30 eV at 300 K. The two states' parabolas cross 3.7 eV up, which is the classical barrier to capture without light. Any error in DD-RSH-CAM's gap passes into these energies. Stiff modes rule the phonons' mean energy, so the Huang–Rhys factor is a lower bound. This hybrid's light, as it's calculated here, wasn't checked against measurement."]}, "run_times": ["HSE06 single point, with a search for lower states, in our DFT code (48 atoms): 54 s on 8 vCPUs (AMD EPYC).", "HSE06 relaxation, with a search for lower states, in our DFT code, 6 runs (48 atoms): 34 to 441 s each on 8 vCPUs (AMD EPYC, Intel Xeon).", "HSE06 band edges of the host in our DFT code, 2 runs (8 atoms): 5 to 9 s each on 16 vCPUs (AMD EPYC).", "HSE06 relaxation of the host's own cell in our DFT code (8 atoms): 13 s on 8 vCPUs (AMD EPYC).", "DD-RSH-CAM single point, with a search for lower states, in our DFT code, 2 runs (48 atoms): 41 to 67 s each on 8 vCPUs (AMD EPYC).", "DD-RSH-CAM relaxation, with a search for lower states, in our DFT code, 6 runs (48 atoms): 33 to 564 s each on 8 vCPUs (AMD EPYC, Intel Xeon).", "DD-RSH-CAM band edges of the host in our DFT code, 2 runs (8 atoms): 6 to 10 s each on 16 vCPUs (AMD EPYC).", "DD-RSH-CAM relaxation of the host's own cell in our DFT code (8 atoms): 36 s on 8 vCPUs (Intel Xeon).", "HSE06 single point of a reference in our DFT code, 2 runs (2 to 4 atoms): 9 to 18 s each on 8 vCPUs (AMD EPYC).", "r²SCAN single point, with a search for lower states, in our DFT code, 3 runs (48 atoms): 22 to 27 s each on 8 vCPUs (AMD EPYC).", "r²SCAN single point of a reference in our DFT code, 2 runs (2 to 4 atoms): 3 to 6 s each on 8 vCPUs (AMD EPYC, Intel Xeon).", "G₀W₀ of the host in our DFT code (8 atoms): 8 s on 16 vCPUs (Intel Xeon).", "G₀W₀ of a doped supercell in our DFT code (48 atoms): 36 s on 16 vCPUs (AMD EPYC)."]}